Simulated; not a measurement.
{"formula": "As2SeS2", "space_group": "P2_1/c", "property": "point defect", "of": {"defect": "Se on As's site", "site": ["As", "4e", 0.053, 0.1288, 0.2786]}, "method": {"name": "r²SCAN+rVV10 supercell at one k-point, searched from several starting structures in PBEsol, corrected for its size, and set against HSE06's band edges", "program": "VASP 6.6.1, with our DFT code for the band edges and the permittivity, and pydefect 0.10.1 for the correction"}, "notes": ["Charges from +1 to −1 were calculated, in a supercell of 60 atoms whose images lie 9.5 Å apart. There, at one mean-value k-point, away from Γ, VASP relaxed twelve defect structures with PBEsol, and then, with r²SCAN+rVV10, the best at each charge that the defect held. A relaxation stops, often at its first step in the second functional, once it is predicted to gain under 4 meV more in the first or 8 meV in the second, and that gain is counted. One that runs out of steps may have up to 50 meV left. The size correction (after Kumagai and Oba) uses a static permittivity of 7.8 to 15.4 by axis. Of two sites it is on the one that is lowest at a charge of +1, by 0.25 eV in PBEsol. Its other charges were started only there, and on another site its levels may differ.", "The remaining notes are on the crystal's structure and ground state.", "The gap in r²SCAN+rVV10 is typically 20 to 30% too narrow, by our tests."], "caution": "Some of these results are doubtful; see the notes after them.", "values": {"host_band_gap_eV": 1.79, "stable_charges": [1, 0, -1], "transition_levels": [{"charges": "+1/0", "above_valence_band_eV": 1.02, "below_conduction_band_eV": 0.78}, {"charges": "0/-1", "above_valence_band_eV": 1.09, "below_conduction_band_eV": 0.7}], "formation_energy_with_fermi_level_at_valence_band_top_eV": {"+1": 0.05, "0": 1.06, "-1": 2.15}, "formation_energy_with_fermi_level_in_mid_gap_eV": 0.94, "growth_for_these_energies": {"favours_the_defect": "most", "chemical_potentials_from_elements_at_0_K_eV": {"Se": 0.0, "As": -0.35}, "in_equilibrium_with": ["the phases into which the crystal would decompose, in its place", "elemental Se", "solid As₂S₃ from the Materials Project", "solid As₂Se₂S from our own calculations"]}, "opposite_growth": {"chemical_potentials_from_elements_at_0_K_eV": {"Se": -0.16, "As": -0.12}, "in_equilibrium_with": ["the phases into which the crystal would decompose, in its place", "solid As₂S₃ from the Materials Project", "solid As₂Se₂S from our own calculations", "solid As₄S₄ from the Materials Project"], "adds_to_formation_energy_eV": 0.4}, "unpaired_electrons": {"+1": 0, "0": 1, "-1": 0}, "capture_of_a_carrier": {"charge_before": 0, "captures": "hole", "zero_phonon_line_eV": 1.02, "relaxation_energy_eV": 0.62, "mean_phonon_energy_meV": 11, "huang_rhys_factor": 54.6, "classical_barrier_to_nonradiative_capture_eV": 0.06, "emission_peak_if_radiative_eV": null, "emission_width_at_300_K_eV": null}}, "structure": {"cell": {"a": 4.483, "b": 9.459, "c": 11.922, "beta": 107.48}, "sites": [["As", "4e", 0.053, 0.1288, 0.2786], ["As", "4e", 0.288, 0.673, 0.9832], ["Se", "4e", 0.1803, 0.0825, 0.6633], ["S", "4e", 0.0603, 0.7044, 0.5987], ["S", "4e", 0.3688, 0.6313, 0.3831]], "relaxed_in": "r²SCAN+rVV10", "starting_structure": "a calculated one from the Materials Project"}, "ground_state": {"method": "r²SCAN+rVV10", "program": "our DFT code", "energy_above_hull_meV_per_atom": 20, "magnetic_order": "none"}, "notes_on_the_results": {"notes": ["Aligned by the mean electrostatic potential, HSE06's valence-band top lies 0.31 eV below r²SCAN+rVV10's, and its conduction-band bottom 0.25 eV above r²SCAN+rVV10's, whose gap is 1.23 eV with the supercell's settings. Unless it is said below, a deep level stays put while those edges move, so its depth changes by that edge's shift.", "At a charge of +1, it has 2 S at 2.20 to 2.24 Å and 1 Se at 2.72 Å, where As had 2 S at 2.26 to 2.31 Å and 1 Se at 2.45 Å, and lies 0.3 Å off the site, and one S and one Se have formed a bond of 2.56 Å. At a charge of 0, with one unpaired electron and 71% of the atoms' spin on two Se, it has 2 S at 2.20 Å, where As had 2 S at 2.26 to 2.31 Å and 1 Se at 2.45 Å (of which 1 Se is now 2.96 Å away), and lies 0.3 Å off the site. At a charge of −1, it has 2 S at 2.19 Å, where As had 2 S at 2.26 to 2.31 Å and 1 Se at 2.45 Å (of which 1 Se is now 3.35 Å away), and lies 0.6 Å off the site.", "These energies put the crystal 12 meV per atom above its competing phases of other formulas, which is within the functional's error, so it is taken as level with them, which narrows the chemical potentials' range or fixes them.", "At a charge of 0 the defect can capture a hole from the valence-band top, which frees 1.02 eV. The atoms then move, by 9.2 amu^½ Å in mass-weighted distance, and give 0.62 eV to phonons, so the emission peaks at 0.39 eV. Of that relaxation, 0.08 eV is the correction for the cell's size, mostly for the ions' polarisation beyond it. The motion and its forces are only those within the cell. By the forces that set off that motion, the phonons' mean energy is 11 meV, and so the Huang–Rhys factor is 55. That makes the band 0.20 eV wide at half its height in the cold, and 0.43 eV at 300 K. The two states' parabolas cross 0.06 eV up, which is the classical barrier to capture without light. Any error in HSE06's gap passes into these energies. Stiff modes rule the phonons' mean energy, so the Huang–Rhys factor is a lower bound. By these energies so much of what the capture frees goes to phonons that it would hardly give light, so its peak and width are only for information. In our tests in GaN, this method's emission peaks were 0.15 to 0.9 eV too low.", "The charge 0 is stable by only 0.04 eV, which is within this method's error, so it may not be stable at all. Only the nearest neighbours are listed, so longer bonds may be left out.", "The remaining notes are on the crystal's structure and ground state.", "The crystal's relaxation moved far from the starting structure.", "The crystal lies 20 meV per atom above another structure of this formula, one from our own calculations in space group P2_1/c too but with its atoms arranged differently."], "on_the_method": {"known_error": "This sort of defect wasn't checked systematically, but donors' levels deeper than 0.1 eV were 0.4 eV from measured ones on average, and anion vacancies' 0.6 eV; formation energies were 0.5 eV off for Schottky and Frenkel pairs, nearly all in halides, and a like calculation of neutral oxygen vacancies was 0.8 eV off."}}, "run_times": {"this_property": ["Our DFT code, r²SCAN single point (20 atoms, 20 k-points): 13 s on 4 vCPUs (AMD EPYC).", "Our DFT code, r²SCAN single point (20 atoms, 84 k-points): 14 s on 16 vCPUs (AMD EPYC).", "Our DFT code, r²SCAN single point with band energies, 2 runs (20 atoms, 20 k-points): 9 s (bands at 19 k-points) and 15 s (bands at 63 k-points) on 16 vCPUs (AMD EPYC).", "Our DFT code, HSE06 single point with band energies (20 atoms, 45 k-points, bands at 2 k-points): 3.9 min on 32 vCPUs (AMD EPYC).", "Our DFT code, r²SCAN single point with band energies (20 atoms, 48 k-points, bands at 4 k-points): 9 s on 16 vCPUs (AMD EPYC).", "Our DFT code, r²SCAN DFPT Γ-point phonons, permittivity and Born charges with their ground state (20 atoms, 48 k-points, further k-points of its own for the field's response): 2.5 min on 16 vCPUs (AMD EPYC).", "pydefect, finite-size charge corrections, 13 runs: 2 to 3 s each on 4 vCPUs (AMD EPYC), summing to 38 s.", "Its runs, timed or not, include those on the perfect crystal, and any on an element, but not those behind its hull of competing phases."]}}